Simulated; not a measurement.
{"formula": "CaN", "space_group": "C2/m", "property": "dielectric response", "method": {"name": "r²SCAN finite displacements for the vibrations and the Born charges, by forces and Berry phases, and HSE06 perturbation theory for the electronic permittivity, at 0 K, in its magnetic order and averaged over that order's domains", "program": "dft", "known_error": "In our tests of this method on magnetic insulators in which HSE06 gave a value, most of them with a U, the electronic permittivity was typically 5% from the measured one (12 crystals, whose mean errors reached 10%), and the static one typically 7% (15, many measured at room temperature, whose mean errors reached 21%)."}, "notes": ["Perturbation theory here doesn't take r²SCAN with spin, so the electronic permittivity is HSE06's, on the same structure.", "The indices and the reflectance, at normal incidence, hold well below the gap and above the vibrations, and the polarisability is by Clausius and Mossotti's relation. A single permittivity is a mean over directions, and the single index and the reflectance follow from the mean electronic permittivity. The principal indices are listed lowest first, and the birefringence is their spread.", "Tensors have x along a and y in the plane of a and b, and a Born tensor is that of the atom at its site's listed position, with a row for each direction of the field. An element's sites are numbered in the structure's order.", "The listed frequencies are harmonic, at Γ and transverse, with each degenerate set given once. Stability away from Γ wasn't calculated.", "The remaining notes are on the crystal's structure and ground state.", "r²SCAN can choose the wrong magnetic order, or give one to a crystal that really has none."], "caution": "Some of these results are doubtful; see the notes after them.", "structure": {"cell": {"a": 12.659, "b": 3.552, "c": 6.264, "beta": 94.73}, "sites": [["Ca", "4i", 0.1455, 0, 0.4135], ["Ca", "4i", 0.3414, 0, 0.1143], ["N", "4i", 0.2589, 0, 0.7522], ["N", "4i", 0.4761, 0, 0.4093]], "relaxed_in": "r²SCAN", "starting_structure": "a guess, made by putting other elements into another crystal's structure, and relaxing or resizing it with learned potentials"}, "values": {"static_permittivity": 12.5, "electronic_permittivity": 6.02, "ionic_permittivity": 6.46, "refractive_index": 2.45, "principal_refractive_indices": [2.215, 2.542, 2.585], "birefringence": 0.37, "reflectance_below_the_gap": 0.177, "electronic_polarisability_Å3_per_formula_unit": 5.24, "static_permittivity_tensor": [[9.45, 0, -0.24], [0, 15.2, 0], [-0.24, 0, 12.8]], "electronic_permittivity_tensor": [[4.93, 0, -0.22], [0, 6.46, 0], [-0.22, 0, 6.66]], "born_charges_e": [{"site": "Ca1", "mean": 1.95, "tensor": [[2.08, 0, -0.26], [0, 2.37, 0], [-0.2, 0, 1.4]]}, {"site": "Ca2", "mean": 2.18, "tensor": [[1.62, 0, 0.24], [0, 2.19, 0], [0.47, 0, 2.72]]}, {"site": "N1", "mean": -2.88, "tensor": [[-2.22, 0, 0.06], [0, -3.39, 0], [0.17, 0, -3.02]]}, {"site": "N2", "mean": -1.25, "tensor": [[-1.47, 0, -0.03], [0, -1.17, 0], [-0.44, 0, -1.1]]}], "infrared_active_frequencies_cm-1": [159, 180, 198, 223, 296, 320, 343, 344, 459], "permittivity_that_each_adds": [0.18, 0.05, 0.65, 0.69, 0.06, 0.47, 1.91, 2.08, 0.37], "other_optical_frequencies_cm-1": [168, 178, 184, 197, 275, 288, 321, 340, 348, 349, 486, 1498], "highest_polar_longitudinal_frequency_cm-1": 523}, "ground_state": {"method": "r²SCAN", "program": "dft", "energy_above_hull_meV_per_atom": 0, "magnetic_order": "antiferromagnetic"}, "notes_on_the_results": {"notes": ["Of the 6.46 that the ions add to the mean permittivity, 2.08 comes from the vibration at 344 cm⁻¹ (kinetic energy 85% N and 15% Ca), 1.91 from that at 343 cm⁻¹ (73% N and 27% Ca) and 0.69 from that at 223 cm⁻¹ (72% N and 28% Ca). The lowest vibration that adds 0.1 or more is at 159 cm⁻¹ (66% Ca and 34% N), and adds 0.18. The polar vibrations' mean frequency, weighted by what each adds and taken over inverse squares, is 284 cm⁻¹.", "The lowest optical vibration's kinetic energy is 66% Ca and 34% N, and the highest one's 100% N.", "Where the gap without exact exchange is narrow or closed, as it is here, HSE06's electronic permittivity can be far off.", "Whether it has a gap depends on its magnetic state, since it is a metal in at least one other that was tried.", "The structure's symmetry forbids piezoelectricity.", "A comparison in PBEsol, on the crystal relaxed again, gave no result. In PBEsol the crystal has no gap, so it screens a steady field completely. That relaxation, and any run in PBEsol with phonons or Berry phases, count in this record's times, but not in its values.", "The remaining notes are on the crystal's structure and ground state.", "Where a spin is spread over several atoms, as here, the gap in r²SCAN was typically about half of HSE06's in our tests."]}, "run_times": {"this_property": ["r²SCAN finite-difference Γ-point phonons with their ground state (16 atoms, 150 k-points, spin-polarised): 6.8 min on 16 vCPUs (AMD EPYC).", "r²SCAN single point with Berry-phase polarisation, 25 runs (16 atoms, 6×6×6 k-mesh, spin-polarised): 15 to 86 s each on 16 vCPUs, summing to 19 min.", "HSE06 single point (16 atoms, 36 k-points, spin-polarised): 28 s on 16 vCPUs (AMD EPYC).", "HSE06 DFPT permittivity and Born charges with their ground state (16 atoms, 36 k-points, further k-points of its own for the field's response, spin-polarised): 13 min on 32 vCPUs (Intel Xeon).", "PBEsol single point (16 atoms, 36 k-points, spin-polarised): 11 s on 4 vCPUs (AMD EPYC).", "PBEsol single point (16 atoms, 150 k-points, spin-polarised): 13 s on 16 vCPUs (AMD EPYC).", "PBEsol relaxation, 2 runs (16 atoms, spin-polarised): 12 s (64 k-points, 6 steps) and 22 s (150 k-points, 3 steps) on 16 vCPUs (AMD EPYC).", "PBEsol single point with band energies, 3 runs (16 atoms, 150 k-points, spin-polarised): from 14 s (bands at 15 k-points) to 24 s (bands at 260 k-points) on 16 vCPUs (AMD EPYC), summing to 54 s.", "Together these used 14 vCPU-hours."]}}